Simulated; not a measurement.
{"formula": "KScGe2Cl8", "space_group": "P-1", "property": "spin–orbit splittings at the band edges", "method": {"name": "r²SCAN with spin–orbit coupling", "program": "dft", "known_error": "In our tests on 11 semiconductors with no atom heavier than tellurium, r²SCAN's split-off energies were typically 5% under the measured ones (in Carrier and Wei, arXiv:cond-mat/0403409), while its gaps are usually too narrow, and its spin splittings have had only one test against measurement (Sakano et al., arXiv:1205.3005)."}, "notes": ["The bands, and so the gap, were made self-consistent with spin–orbit coupling, with no atom moved.", "The crystal has an inversion, which with time reversal keeps every level twofold, so no band's spins are split.", "Coordinates of k are in the reciprocal axes of the conventional cell.", "The remaining notes are on the crystal's structure and ground state.", "The gap of a halide in r²SCAN+rVV10 is typically 25 to 35% too narrow, by our tests."], "caution": "The crystal's structure or ground state is in some doubt; see the notes after the results.", "values": {"r²SCAN_gap_without_the_coupling_eV": 3.44, "r²SCAN_gap_with_the_coupling_eV": 3.43, "valence_top_at": "zone-boundary point k = (0.5, 0, −0.5)", "conduction_bottom_at": "zone-boundary point k = (0.5, 0, 0)", "valence_spin_splitting_meV": 0, "valence_spin_splitting_coefficient_α_eV_Å": 0, "conduction_spin_splitting_meV": 0, "conduction_spin_splitting_coefficient_α_eV_Å": 0}, "structure": {"cell": {"a": 5.882, "b": 7.012, "c": 8.001, "alpha": 91.07, "beta": 102.75, "gamma": 96.29}, "sites": [["K", "1a", 0, 0, 0], ["Sc", "1b", 0, 0, 0.5], ["Ge", "2i", 0.4732, 0.6164, 0.2611], ["Cl", "2i", 0.147, 0.7136, 0.379], ["Cl", "2i", 0.21, 0.2203, 0.3426], ["Cl", "2i", 0.2633, 0.6253, -0.0127], ["Cl", "2i", 0.3516, 0.0487, 0.7526]], "relaxed_in": "r²SCAN+rVV10", "starting_structure": "a calculated one from the Alexandria database"}, "ground_state": {"method": "r²SCAN+rVV10", "program": "dft", "energy_above_hull_meV_per_atom": 48, "magnetic_order": "none"}, "notes_on_the_results": {"notes": ["Without the coupling, neither edge is a threefold level that lies clear of the other bands, so no split-off energy is given.", "The remaining notes are on the crystal's structure and ground state.", "The crystal's relaxation moved far from the starting structure."]}, "run_times": {"this_property": ["r²SCAN single point (12 atoms, 36 k-points): 14 s on 4 vCPUs (Intel Xeon).", "r²SCAN single point (12 atoms, 144 k-points): 14 s on 16 vCPUs (Intel Xeon).", "r²SCAN single point with band energies, 2 runs (12 atoms, 36 k-points): 10 s (bands at 45 k-points) and 23 s (bands at 128 k-points) on 16 vCPUs (Intel Xeon).", "r²SCAN+SOC single point with band energies (12 atoms, 36 k-points, with a search for the band edges over many further k-points): 15 s on 16 vCPUs (Intel Xeon).", "Together these used 17 vCPU-minutes."]}}